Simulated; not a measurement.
{"formula": "Ag2CdSnS4", "space_group": "Pc", "property": "piezoelectric response", "method": {"name": "r²SCAN+rVV10, from the Berry phases and stresses of strained cells, the Born charges and the vibrations at Γ, at 0 K, with the response to a field in r²SCAN", "program": "dft", "known_error": "In our tests of r²SCAN on three crystals like wurtzite, d₃₃ was 2 to 20% from the measured one, and a soft crystal's coefficients, or those whose electrons' and atoms' parts largely cancel, can be much further off."}, "notes": ["The coefficients are the independent ones of one domain, in Voigt's notation, with x along a and y in the plane of a and b. e is for a held strain, and d for a free crystal.", "The values leave out spin–orbit coupling.", "The remaining notes are on the crystal's structure and ground state.", "r²SCAN+rVV10 puts Cu's and Ag's filled d levels too high, so such a compound's gap is typically 0.6 to 1.1 eV too narrow, and can close."], "structure": {"cell": {"a": 6.728, "b": 7.04, "c": 10.606, "beta": 129.48}, "sites": [["Ag", "2a", 0, 0.1572, 0], ["Ag", "2a", 0.2645, 0.3289, 0.7529], ["Cd", "2a", 0.7484, 0.3238, 0.2454], ["Sn", "2a", 0.4995, 0.1747, 0.4987], ["S", "2a", 0.1365, 0.3309, 0.2557], ["S", "2a", 0.3747, 0.1468, 0.997], ["S", "2a", 0.6279, 0.333, 0.7424], ["S", "2a", 0.8595, 0.178, 0.5009]], "relaxed_in": "r²SCAN+rVV10", "starting_structure": "a calculated one from the Open Quantum Materials Database"}, "values": {"largest_longitudinal_e_C_per_m2": 0.47, "largest_longitudinal_d_pC_per_N": 12.2, "largest_shear_d_pC_per_N": 20.7, "size_of_hydrostatic_d_pC_per_N": 1.3, "largest_longitudinal_g_mV_m_per_N": 131, "largest_thickness_coupling_k2_percent": 2.8, "largest_shear_thickness_coupling_k2_percent": 7.3, "largest_clamped_film_e31f_C_per_m2": 0.53, "largest_harvesting_figure_GPa": 3.2, "e_C_per_m2": {"e11": 0.47, "e12": -0.27, "e13": -0.27, "e15": 0.02, "e24": -0.01, "e26": -0.22, "e31": 0.02, "e32": -0.03, "e33": 0.0, "e35": -0.21}, "d_pC_per_N": {"d11": 12.2, "d12": -7.3, "d13": -6.2, "d15": 2.0, "d24": -0.5, "d26": -20.7, "d31": 0.5, "d32": -1.2, "d33": 0.4, "d35": -18.5}, "elastic_constants_GPa": {"C11": 91.8, "C12": 49.3, "C13": 46.6, "C22": 75.9, "C23": 51.4, "C33": 73.8, "C44": 10.9, "C55": 11.5, "C66": 10.4, "C15": -0.6, "C25": -0.4, "C35": -0.5, "C46": 0.4}}, "ground_state": {"method": "r²SCAN+rVV10", "program": "dft", "energy_above_hull_meV_per_atom": 6, "magnetic_order": "none"}, "notes_on_the_results": {"notes": ["The longitudinal e is largest in size along a, at +0.47 C/m². Of that, −0.58 comes from the electrons with the atoms held, and +1.05 from the atoms' shifts.", "A plate's most nearly longitudinal thickness vibration has a coupling k² of up to 2.8%, with the plate's normal along (x, y, z) = (1.00, 0.00, 0.03). Along it, the static permittivity with the cell held is 9.5, and the stiffness against stretching is 92 GPa. A shear thickness vibration's k² is up to 7.3%, with the normal along (x, y, z) = (0.85, 0.52, 0.12).", "In a film that its substrate holds in the plane, the transverse coefficient e₃₁,f, which is the charge on its faces for a stretch in the plane, is up to 0.53 C/m² in size, with the film's normal along (x, y, z) = (1.00, 0.00, 0.03). The harvesting figure e₃₁,f²/ε is up to 3.2 GPa, with the normal along (x, y, z) = (1.00, 0.00, 0.03), where the film's relative permittivity is 9.8.", "In size, the largest longitudinal d is 12.2 pC/N, along (x, y, z) = (1.00, 0.00, 0.03). The largest voltage coefficient g of a plate with electrodes on its faces, which is d over the free crystal's permittivity, both along its normal, is 131 mV m/N, along (x, y, z) = (1.00, 0.00, 0.03). The largest shear coefficient of any cut is 20.7 pC/N in size, with the field along b, and the shear in a plane that contains the field. The hydrostatic coefficient, which is the polarisation that an equal pressure on all sides gives, is 1.3 pC/N in size."]}, "run_times": {"this_property": ["r²SCAN+rVV10 finite-difference Γ-point phonons with their ground state (16 atoms, 72 k-points): 37 min on 16 vCPUs (AMD EPYC).", "r²SCAN DFPT permittivity and Born charges with their ground state (16 atoms, 72 k-points, 800-point k-mesh for the field's response in a reduced basis): 16 min on 16 vCPUs (AMD EPYC).", "r²SCAN+rVV10 single point with Berry-phase polarisation, 9 runs (16 atoms, 294 k-points): 2.4 to 6.2 min each on 16 vCPUs, summing to 35 min.", "Together these used 24 vCPU-hours."]}}